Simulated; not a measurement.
{"formula": "TiPd14Sn", "space_group": "P4/mmm", "property": "Mössbauer parameters", "of": {"nucleus": "119Sn"}, "method": {"name": "r²SCAN", "program": "dft", "known_error": "In our tests its isomer shifts missed 27 measured ones by 0.12 mm/s on average, and its splittings were typically a quarter off, and too large for tin(II)."}, "notes": ["The parameters are for atoms at rest. Velocities are for the γ ray of 23.87 keV. The splitting has the sign of eQVzz, for the excited level's tabulated quadrupole moment Q of −132 mb (Stone, IAEA, INDC(NDS)-0833, 2021).", "The isomer shift is against CaSnO₃ or SnO₂, from the density at the nucleus by a straight line that is fitted to the measured shifts of 27 sites. How well it ranks similar crystals hasn't been tested.", "Spin–orbit coupling is left out, which can move the gradients at and beside Sn. In our tests it moved some heavy elements' by next to nothing, and Bi's in Bi₂Se₃ by over half."], "structure": {"cell": {"a": 5.591, "c": 7.761}, "sites": [["Ti", "1a", 0, 0, 0], ["Pd", "1b", 0, 0, 0.5], ["Pd", "1d", 0.5, 0.5, 0.5], ["Pd", "2e", 0, 0.5, 0.5], ["Pd", "2f", 0, 0.5, 0], ["Pd", "8r", 0.2462, 0.2462, 0.2461], ["Sn", "1c", 0.5, 0.5, 0]], "relaxed_in": "r²SCAN", "starting_structure": "a calculated one from the Alexandria database"}, "values": {"sites": {"Sn": {"isomer_shift_mm_per_s": 1.38, "quadrupole_splitting_mm_per_s": 0.17, "Vzz_1e21_V_per_m2": -2.04, "asymmetry": 0, "Vzz_axis": "along c"}}}, "ground_state": {"method": "r²SCAN", "program": "dft", "energy_above_hull_meV_per_atom": 35, "magnetic_order": "none"}, "notes_on_the_results": {"notes": ["By Löwdin's projections, Sn's valence shell holds 1.30 s and 2.62 p electrons, of which the p orbital along the axis of Vzz holds 0.88 electrons, and the two across it 0.87 each on average. These counts move charge from anions to cations, so they compare only between sites with like neighbours, and to about 0.03 electron. In our tests an imbalance of under 0.2 electron followed the gradient poorly. In a few test crystals an s electron was worth about +3.6 mm/s of shift, and a p electron −0.4."]}, "run_times": {"this_property": ["r²SCAN single point with electric field gradients (16 atoms, 768 k-points): 33 s on 16 vCPUs (Intel Xeon).", "r²SCAN single point with electric field gradients (16 atoms, 392 k-points): 69 s on 4 vCPUs (Intel Xeon).", "r²SCAN single point (16 atoms, 864 k-points): 49 s on 16 vCPUs (Intel Xeon).", "Together these used 26 vCPU-minutes."]}}